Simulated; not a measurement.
{"series": "Responses to fields and strains: Hf0.5Zr0.5O2 with 2n Al on cation sites and n anion vacancies, in a cell of 32 formula units, as a (111) film at 0% strain", "what_changes": "the number n", "about": "These values are gathered from the members' own records, and the series may have further members that aren't given here. A pair of members is compared in the methods that have both. The methods disagree on it if two put it in opposite orders, each by more than any stated margin, and it's otherwise too close to tell if one is within that margin. Signs are counted likewise. A percentage is null where the mean size is within the margin. Agreement between methods doesn't show that they're right.", "quantities": [{"quantity": "the polar phase's static permittivity normal to the film", "methods_and_checks": ["DFT, for one domain at 0 K, from structures that the learned potential PET-MAD proposed. Each functional has its own relaxations. Against measurements, the static permittivity of stress-free cells in r²SCAN+rVV10 had errors of −31 to +145% (8 values) in HfO2 and its alloys and −11 to +27% (6 values) in ZrO2 and its alloys."], "members": [{"member": "n = 0 (Hf16Zr16O64)", "r²SCAN+rVV10": 23.0, "r²SCAN": 23.7, "PBEsol": 24.3, "LDA": 22.8}, {"member": "n = 1 (Hf15Zr15Al2O63)", "r²SCAN+rVV10": 26.5, "r²SCAN": 26.6, "PBEsol": 28.3, "LDA": 26.7}, {"member": "n = 2 (Hf14Zr14Al4O62)", "note": "In r²SCAN+rVV10 the polar cell lies 25% of the way from the pure phase to the tetragonal phase, so its piezoelectric constants can be far from an undistorted one's. Of two searches for the stress-free polar phase, before any neutral vacancy was added, the less distorted cell was kept, which lay 25% of the way to another phase or variant. The other, at 27%, was 28 meV per formula unit lower in r²SCAN+rVV10. The polar phase's ions don't respond linearly to fields of ±1 MV/cm in r²SCAN+rVV10, so its linear values may hold only for much smaller ones. The polar phase's ions don't respond linearly to strains of ±0.5% in r²SCAN+rVV10, so its linear values may hold only for much smaller ones.", "r²SCAN+rVV10": 27.3, "PBEsol": 27.4}], "agreement": {"margin": 0.3, "all methods": {"on_each_member's_sign": {"agree": 3, "disagree": 0}, "on_each_pair's_order": {"agree": 2, "disagree": 1}}, "PBEsol against r²SCAN+rVV10": {"on_each_member's_sign": {"agree": 3, "disagree": 0}, "on_each_pair's_order": {"agree": 2, "disagree": 1}, "mean_difference": 1.07, "mean_absolute_difference_as_percent_of_the_mean_size": 4.2, "mean_absolute_difference_in_changes_between_members_as_percent_of_their_mean_size": 39.5}, "r²SCAN against r²SCAN+rVV10": {"on_each_member's_sign": {"agree": 2, "disagree": 0}, "on_each_pair's_order": {"agree": 1, "disagree": 0}, "mean_difference": 0.4, "mean_absolute_difference_as_percent_of_the_mean_size": 1.6, "mean_absolute_difference_in_changes_between_members_as_percent_of_their_mean_size": 17.1}, "LDA against r²SCAN+rVV10": {"on_each_member's_sign": {"agree": 2, "disagree": 0}, "on_each_pair's_order": {"agree": 1, "disagree": 0}, "mean_difference": 0.0, "mean_absolute_difference_as_percent_of_the_mean_size": 0.8, "mean_absolute_difference_in_changes_between_members_as_percent_of_their_mean_size": 11.4}}}, {"quantity": "the polar phase's e33, in C/m²", "methods_and_checks": ["DFT, for one domain at 0 K, from structures that the learned potential PET-MAD proposed. Each functional has its own relaxations. Signs are for an axis along the polarisation, as counted from the fluorite structure. This quantity wasn't checked against measurements in HfO2 or ZrO2."], "members": [{"member": "n = 0 (Hf16Zr16O64)", "r²SCAN+rVV10": -1.51, "r²SCAN": -1.37, "PBEsol": -1.44, "LDA": -1.61}, {"member": "n = 1 (Hf15Zr15Al2O63)", "r²SCAN+rVV10": -1.45, "r²SCAN": -1.21, "PBEsol": -1.47, "LDA": -1.47}, {"member": "n = 2 (Hf14Zr14Al4O62)", "note": "In r²SCAN+rVV10 the polar cell lies 25% of the way from the pure phase to the tetragonal phase, so its piezoelectric constants can be far from an undistorted one's. Of two searches for the stress-free polar phase, before any neutral vacancy was added, the less distorted cell was kept, which lay 25% of the way to another phase or variant. The other, at 27%, was 28 meV per formula unit lower in r²SCAN+rVV10. The polar phase's ions don't respond linearly to fields of ±1 MV/cm in r²SCAN+rVV10, so its linear values may hold only for much smaller ones. The polar phase's ions don't respond linearly to strains of ±0.5% in r²SCAN+rVV10, so its linear values may hold only for much smaller ones.", "PBEsol": -2.78}]}, {"quantity": "the polar phase's d33 with its plane clamped, in pm/V", "methods_and_checks": ["DFT, for one domain at 0 K, from structures that the learned potential PET-MAD proposed. Each functional has its own relaxations. Signs are for an axis along the polarisation, as counted from the fluorite structure. This quantity wasn't checked against measurements in HfO2 or ZrO2."], "members": [{"member": "n = 0 (Hf16Zr16O64)", "r²SCAN+rVV10": -2.18, "r²SCAN": -2.38, "PBEsol": -2.06, "LDA": -1.77}, {"member": "n = 1 (Hf15Zr15Al2O63)", "r²SCAN+rVV10": -3.66, "r²SCAN": -3.42, "PBEsol": -3.98, "LDA": -2.49}, {"member": "n = 2 (Hf14Zr14Al4O62)", "note": "In r²SCAN+rVV10 the polar cell lies 25% of the way from the pure phase to the tetragonal phase, so its piezoelectric constants can be far from an undistorted one's. Of two searches for the stress-free polar phase, before any neutral vacancy was added, the less distorted cell was kept, which lay 25% of the way to another phase or variant. The other, at 27%, was 28 meV per formula unit lower in r²SCAN+rVV10. The polar phase's ions don't respond linearly to fields of ±1 MV/cm in r²SCAN+rVV10, so its linear values may hold only for much smaller ones. The polar phase's ions don't respond linearly to strains of ±0.5% in r²SCAN+rVV10, so its linear values may hold only for much smaller ones.", "PBEsol": -3.67}]}, {"quantity": "the tetragonal phase's static permittivity normal to the film, with its fourfold axis at about 55° to the film's normal", "methods_and_checks": ["DFT, for one domain at 0 K, from structures that the learned potential PET-MAD proposed. Each functional has its own relaxations. Against measurements, the static permittivity of stress-free cells in r²SCAN+rVV10 had errors of −31 to +145% (8 values) in HfO2 and its alloys and −11 to +27% (6 values) in ZrO2 and its alloys."], "members": [{"member": "n = 0 (Hf16Zr16O64)", "r²SCAN+rVV10": 66.4, "r²SCAN": 85.7, "PBEsol": 68.5, "LDA": 48.3}, {"member": "n = 1 (Hf15Zr15Al2O63)", "note": "In every method the tetragonal cell has distorted with the cell's own period, and only 42 to 69% of the Hf and Zr that could have eight bonds keep them. That can halve its permittivity.", "r²SCAN+rVV10": 34.9, "r²SCAN": 30.8, "PBEsol": 39.0, "LDA": 33.9}, {"member": "n = 2 (Hf14Zr14Al4O62)", "note": "In every method the tetragonal cell has distorted with the cell's own period, and only 38% of the Hf and Zr that could have eight bonds keep them. That can halve its permittivity.", "r²SCAN+rVV10": 22.4, "PBEsol": 24.0}], "agreement": {"margin": 0.5, "all methods": {"on_each_member's_sign": {"agree": 3, "disagree": 0}, "on_each_pair's_order": {"agree": 3, "disagree": 0}}, "PBEsol against r²SCAN+rVV10": {"on_each_member's_sign": {"agree": 3, "disagree": 0}, "on_each_pair's_order": {"agree": 3, "disagree": 0}, "mean_difference": 2.6, "mean_absolute_difference_as_percent_of_the_mean_size": 6.3, "mean_absolute_difference_in_changes_between_members_as_percent_of_their_mean_size": 5.7}, "r²SCAN against r²SCAN+rVV10": {"on_each_member's_sign": {"agree": 2, "disagree": 0}, "on_each_pair's_order": {"agree": 1, "disagree": 0}, "mean_difference": 7.6, "mean_absolute_difference_as_percent_of_the_mean_size": 23.1, "mean_absolute_difference_in_changes_between_members_as_percent_of_their_mean_size": 74.3}, "LDA against r²SCAN+rVV10": {"on_each_member's_sign": {"agree": 2, "disagree": 0}, "on_each_pair's_order": {"agree": 1, "disagree": 0}, "mean_difference": -9.55, "mean_absolute_difference_as_percent_of_the_mean_size": 18.9, "mean_absolute_difference_in_changes_between_members_as_percent_of_their_mean_size": 54.3}}}, {"quantity": "the monoclinic phase's static permittivity normal to the film, with its long axis (when stress-free) at about 55° to the film's normal, its twofold axis at about 55° to the film's normal and the normal within its acute angle", "methods_and_checks": ["DFT, for one domain at 0 K, from structures that the learned potential PET-MAD proposed. Each functional has its own relaxations. Against measurements, the static permittivity of stress-free cells in r²SCAN+rVV10 had errors of −31 to +145% (8 values) in HfO2 and its alloys and −11 to +27% (6 values) in ZrO2 and its alloys."], "members": [{"member": "n = 0 (Hf16Zr16O64)", "note": "In every method the monoclinic cell lies 27 to 32% of the way from the pure phase to the tetragonal phase, so its permittivity can be far from an undistorted one's.", "r²SCAN+rVV10": 21.6, "r²SCAN": 22.0, "PBEsol": 22.1, "LDA": 21.0}, {"member": "n = 2 (Hf14Zr14Al4O62)", "note": "In r²SCAN+rVV10 the monoclinic cell lies 30% of the way from the pure phase to the tetragonal phase, so its permittivity can be far from an undistorted one's.", "r²SCAN+rVV10": 20.7, "PBEsol": 21.0}], "agreement": {"margin": 0.2, "all methods": {"on_each_member's_sign": {"agree": 2, "disagree": 0}, "on_each_pair's_order": {"agree": 1, "disagree": 0}}, "PBEsol against r²SCAN+rVV10": {"on_each_member's_sign": {"agree": 2, "disagree": 0}, "on_each_pair's_order": {"agree": 1, "disagree": 0}, "mean_difference": 0.4, "mean_absolute_difference_as_percent_of_the_mean_size": 1.9, "mean_absolute_difference_in_changes_between_members_as_percent_of_their_mean_size": 22.2}}}]}